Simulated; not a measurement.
{"formula": "PdCuAuIn", "space_group": "F-43m", "property": "Mössbauer parameters", "of": {"nucleus": "197Au"}, "method": {"name": "r²SCAN", "program": "dft", "known_error": "In our tests on ten salts, and no alloy, its splittings missed the measured ones by 0.4 mm/s on average, and by as much where they were small."}, "notes": ["The parameters are for atoms at rest. They are calculated with harder PAW data than usual. Velocities are for the γ ray of 77.3 keV.", "The values leave out spin–orbit coupling."], "structure": {"cell": {"a": 6.359}, "sites": [["Pd", "4a", 0, 0, 0], ["Cu", "4b", 0.5, 0.5, 0.5], ["Au", "4c", 0.25, 0.25, 0.25], ["In", "4d", 0.75, 0.75, 0.75]], "relaxed_in": "r²SCAN", "starting_structure": "a calculated one from the Open Quantum Materials Database"}, "values": {"sites": {"Au": {"isomer_shift_mm_per_s": null, "quadrupole_splitting_mm_per_s": 0}}}, "ground_state": {"method": "r²SCAN", "program": "dft", "energy_above_hull_meV_per_atom": 73, "magnetic_order": "none"}, "notes_on_the_results": {"notes": ["At Au the isomer shift comes out as +1.13 mm/s.", "By Löwdin's projections, Au's d orbitals hold 9.71 electrons. These counts move charge from anions to cations, so they compare only between sites with like neighbours, and to about 0.03 electron.", "The isomer shift is against a source in Pt, from the density at the nucleus by a straight line that is fitted to the measured shifts of 12 sites. It misses those by nearly a fifth of their range, so the shift isn't given as a value."]}, "run_times": {"this_property": ["r²SCAN single point with electric field gradients, 2 runs (4 atoms, 800 eV cutoff): 79 s (18×18×18 k-mesh) and 2.3 min (25×25×25 k-mesh) on 4 vCPUs (Intel Xeon).", "r²SCAN single point (4 atoms, 15×15×15 k-mesh): 30 s on 4 vCPUs (Intel Xeon).", "Together these used 17 vCPU-minutes."]}}